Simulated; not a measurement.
{"formula": "Mg5IrAu2", "space_group": "Pbam", "property": "Mössbauer parameters", "of": {"nucleus": "193Ir"}, "method": {"name": "r²SCAN", "program": "dft", "known_error": "These runs use's own PAW data, which differ from the ground state's."}, "notes": ["Spin–orbit coupling is left out, which can move the gradients at and beside Ir and Au. In our tests it moved some heavy elements' by next to nothing, and Bi's in Bi₂Se₃ by over half."], "structure": {"cell": {"a": 5.638, "b": 11.122, "c": 4.435}, "sites": [["Mg", "2a", 0, 0, 0], ["Mg", "4g", 0.1021, 0.2659, 0], ["Mg", "4h", 0.1707, 0.6053, 0.5], ["Ir", "2c", 0, 0.5, 0], ["Au", "4h", 0.167, 0.8635, 0.5]], "relaxed_in": "r²SCAN", "starting_structure": "a calculated one from the Alexandria database"}, "values": {"sites": {"Ir": {"isomer_shift_mm_per_s": 0.24, "quadrupole_splitting_mm_per_s": -0.88, "Vzz_1e21_V_per_m2": -5.42, "asymmetry": 0.54, "Vzz_axis": "at 47° to its shortest bond (to Mg)"}}}, "ground_state": {"method": "r²SCAN", "program": "dft", "energy_above_hull_meV_per_atom": 27, "magnetic_order": "none"}, "notes_on_the_results": {"notes": ["The parameters are for atoms at rest. Velocities are for the γ ray of 73 keV. The splitting has the sign of eQVzz, for the ground level's tabulated quadrupole moment Q of +751 mb (Stone, IAEA, INDC(NDS)-0833, 2021).", "At Ir, a coarser mesh of k-points changes the quadrupole splitting by 0.07 mm/s.", "By Löwdin's projections in the DFT code, Ir's d orbitals hold 8.78 electrons, and dxy + dx²−y² − (dxz + dyz)/2 − dz² is 0.00, with z along the axis of Vzz. These counts move charge from anions to cations, so they compare only between sites with like neighbours, and to about 0.03 electron. A positive imbalance makes Vzz more positive, but uneven p orbitals, which aren't counted, often outweigh it.", "The isomer shift is against Ir metal, from the density at the nucleus by a straight line that is fitted to the measured shifts of 7 sites. So few sites make the known error itself unsure, and five of them are complex ions, which we calculated in salts of our own choice."]}, "run_times": {"this_property": ["r²SCAN single point with electric field gradients (16 atoms, 640 k-points): 2.4 min on 4 vCPUs (Intel Xeon).", "r²SCAN single point with electric field gradients on a coarser k-mesh as a check (16 atoms, 336 k-points): 94 s on 4 vCPUs (Intel Xeon).", "r²SCAN single point (16 atoms, 336 k-points): 19 s on 16 vCPUs (AMD EPYC).", "Together these used 21 vCPU-minutes."]}}